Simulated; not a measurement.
{"formula": "PmBiO4", "space_group": "C2/c", "property": "orbital make-up of the electronic states", "method": {"name": "r²SCAN, with Löwdin's projections of the states", "program": "our DFT code", "known_error": "In our tests on 61 crystals, our DFT code and VASP agreed within 0.05 eV on a centre and 1 point on a share nine times in ten, but another choice of orbitals often changes a share by 10 to 60% of itself, and typically moves a centre by 0.1 eV, or by 0.3 for an early metal's d and 0.7 for a metal's p."}, "notes": ["Our DFT code projects the states on free atoms' orbitals, made orthogonal by Löwdin's method, and our own script averages over energy, so counts and shares are approximate.", "A shell's centre is the mean energy of the middle 80% of its filled states, over all its element's atoms, and its marks are the means around their 10% and 90% points. Its count includes its share of the bonds, so a formally empty shell has one too.", "What a shell has below the lowest energy that is counted, as in the 2s bands of N, O and F, is left out, so its count can be short.", "Energies are from the valence-band top, and states are counted down to −12 eV, or −17 for Bi 6s. A shell may have gaps between its marks, so its centre is a mean and needn't be a level. Weight in a distant band can pull a mark far out, and the centre too.", "The shares of the highest filled and the lowest empty state are means over any states that are degenerate with them. Those within 0.3 eV can differ, since a flatter band nearby can outweigh that state.", "The rest of the states lies in shells that aren't named, such as most elements' outer s, or in no orbital, as between the atoms. Most metals' empty p shells aren't projected on, so their neighbours' counts and shares take in part of that weight.", "The d shell of Pm is wide enough to take in part of the neighbours' states, so its weight in the filled states can be too high.", "These states are calculated without spin–orbit coupling, which would split Bi 6p.", "The remaining notes are on the crystal's structure and ground state.", "Pm is calculated as trivalent, with its 4f electrons held in the core, so their moment and levels are left out. Its PAW file is pslibrary's, regenerated with an added f projector that was set by agreement with VASP.", "The gap in r²SCAN is typically 20 to 30% too narrow, by our tests.", "The ground state's values with spin–orbit coupling are our DFT code's without it, plus the changes that VASP finds in r²SCAN, since our DFT code can't add it with our PAW files that hold 4f electrons in the core."], "values": {"filled_shells": {"Pm 5d": {"electrons_per_atom": 1.1, "centre_eV": -2.28, "lower_mark_eV": -4.3, "upper_mark_eV": -0.9}, "Bi 6s": {"electrons_per_atom": 1.1, "centre_eV": -8.5, "lower_mark_eV": -10.9, "upper_mark_eV": -7.7}, "Bi 6p": {"electrons_per_atom": 1.1, "centre_eV": -3.73, "lower_mark_eV": -4.6, "upper_mark_eV": -2.3}, "O 2p": {"electrons_per_atom": 4.9, "centre_eV": -1.78, "lower_mark_eV": -4.3, "upper_mark_eV": -0.4}}, "shares_within_0.3_eV_of_the_valence_band_top_percent": {"O 2p": 97, "Pm 5d": 1, "the rest": 2}, "shares_within_0.3_eV_of_the_conduction_band_bottom_percent": {"O 2p": 53, "Bi 6s": 23, "Pm 5d": 1, "Bi 6p": 1, "the rest": 22}, "shares_of_the_highest_filled_state_percent": {"O 2p": 98, "Bi 6p": 1, "the rest": 1}, "shares_of_the_lowest_empty_state_percent": {"O 2p": 49, "Bi 6s": 23, "Pm 5d": 1, "the rest": 27}}, "structure": {"cell": {"a": 7.336, "b": 11.347, "c": 5.301, "beta": 130.31}, "sites": [["Pm", "4e", 0, 0.1357, 0.25], ["Bi", "4e", 0, 0.6005, 0.25], ["O", "8f", 0.1668, 0.2846, 0.666], ["O", "8f", 0.2399, 0.4718, 0.2248]], "relaxed_in": "r²SCAN", "starting_structure": "a calculated one from the Open Quantum Materials Database"}, "ground_state": {"method": "r²SCAN", "program": "our DFT code", "energy_above_hull_meV_per_atom": 8, "magnetic_order_without_4f_moments": "none"}, "notes_on_the_results": {"notes": ["The remaining notes are on the crystal's structure and ground state.", "The crystal lies 8 meV per atom above another structure of this formula, one built by analogy with a form of PrBiO₄, in space group P2_1/c."]}, "run_times": {"this_property": ["Our DFT code, r²SCAN single point with density of states (12 atoms, 6×6×6 k-mesh, 12×12×12 k-mesh for the density of states): 69 s on 16 vCPUs (Intel Xeon)."]}}